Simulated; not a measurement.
{"formula": "YMgB14", "space_group": "Imma", "property": "plasma frequency and Fermi velocity", "method": {"name": "r²SCAN", "program": "The DFT code and BoltzTraP2 26.3.1", "known_error": "In our tests on 28 metals, its plasma frequencies missed the measured ones by 13% in the median and were mostly too high, most of all in the magnets Fe and FeSn, at 1.7 and 2.6 times the measured."}, "notes": ["BoltzTraP2 interpolated the bands from 356 irreducible k-points. The sums over the Fermi surface are at 300 K, without spin–orbit coupling. The plasma frequency is Drude's, unscreened. All electrons are taken to have one mean free path λ, which isn't calculated. Correlations that make electrons heavier are left out."], "values": {"plasma_frequency_eV": 2.61, "rms_fermi_velocity_1e5_m_per_s": 4.39, "resistivity_times_mean_free_path_1e-16_ohm_m2": 33.7, "lowest_plasma_frequency_eV": 1.83, "highest_plasma_frequency_eV": 3.2, "resistivity_times_mean_free_path_along_best_axis_1e-16_ohm_m2": 22.3, "resistivity_times_mean_free_path_along_worst_axis_1e-16_ohm_m2": 61.8}, "structure": {"cell": {"a": 5.928, "b": 10.625, "c": 8.242}, "sites": [["Y", "4e", 0, 0.25, 0.6417], ["Mg", "4c", 0.25, 0.25, 0.25], ["B", "8h", 0, 0.0842, 0.1704], ["B", "8h", 0, 0.1363, 0.3753], ["B", "8h", 0, 0.1668, 0.9698], ["B", "16j", 0.1593, 0.061, 0.839], ["B", "16j", 0.248, 0.0769, 0.0466]], "relaxed_in": "r²SCAN", "starting_structure": "a calculated one from the Alexandria database"}, "ground_state": {"method": "r²SCAN", "program": "dft", "energy_above_hull_meV_per_atom": 41, "magnetic_order": "none"}, "notes_on_the_results": {"notes": ["The plasma frequency is 3.20 eV along b, 2.61 along a and 1.83 along c, with a root mean square of 2.61. On their own k-mesh, these sums have 0.11 states per eV and atom at the Fermi level.", "The resistivity times λ is 22.3 × 10⁻¹⁶ Ω m² along b, 35.8 along a and 61.8 along c, with a harmonic mean of 33.7.", "The remaining notes are on the crystal's structure and ground state.", "The ground state's Fermi level lies about 1.6 eV above a gap of about 0.6 eV, with 2 electrons between them for every 32 atoms."]}, "run_times": {"this_property": ["r²SCAN single point with band energies, 5 runs (32 atoms, 192 k-points): from 11 s (bands at 54 k-points) to 36 s (bands at 320 k-points) on 16 vCPUs (AMD EPYC), summing to 2.0 min.", "BoltzTraP2, band interpolation and Boltzmann transport, 3 runs (32 atoms, 3 bands): from 3 s (54 irreducible k-points) to 4 s (356 irreducible k-points) on 4 vCPUs (AMD EPYC), summing to 10 s.", "Together these used 32 vCPU-minutes."]}}